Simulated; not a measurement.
{"material": "amorphous SiO₂", "defect": "Gd in place of Si", "method": "These results are calculated by density functional theory, in the hybrid HSE06 unless a key names another functional. The film is modelled by 6 periodic cells, with no surface, which were chosen from 12 for a low energy, a wide gap and few dangling bonds. First the learned potential PET-MAD-S 1.6 quenched them from the melt at about 80 K/ps, with springs to keep hot anions from pairing. r²SCAN then aged each by keeping whichever of over 100 local disturbances lowered it, and r²SCAN+rVV10 relaxed it to zero stress. Plain r²SCAN then relaxed its atoms once more. Each site is a random Si atom of a cell. The film only relaxes about the defect, and isn't melted or annealed with it, so an impurity that was there during growth may be bonded otherwise. Our plane-wave PAW DFT code relaxed each charge at fixed volume and spin, first in r²SCAN (500 eV) from distorted starts and from the neighbouring charges' structures, and then in HSE06 (450 eV) from the best of those, at the k-point (¼, ¼, ¼), with Γ too for the band edges. Spin–orbit coupling and zero-point motion are left out. Charged cells have Kumagai and Oba's correction, and vertical levels that of Gake et al., both in our own code, with the film's dielectric constants from perturbation theory in r²SCAN, at Γ in one to three of its cells.", "known_error": "In our tests, mostly on vacancies, H and main-group guests in oxides and nitrides, a site's thermodynamic level in HSE06 moved by 0.05 eV in VASP at the same structures (root mean square), by 0.2 in a cell four times as large, and by 0.2 with 60% more starts, which moved a mean of six sites by 0.1. Most hardly moved, and a few by 1 eV or more. Those starts moved HSE06's vertical levels by 0.4 eV, and formation energies in both HSE06 and r²SCAN by 0.2, apart from two sites in Si₃N₄. Where we compared them, HSE06's gaps of such cells lay from about 1.5 eV under measured ones (SiO₂ and AlN) to about 1 over (Nb₂O₅), so whether a level near an edge is in a real film's gap isn't settled.", "check_against_measurements": "In HSE06, eleven vertical levels in amorphous oxides were 0.9 eV from measured absorption, photoemission and detrapping energies (root mean square), which misses our bar of 0.6, though an absorption also has the attraction that these leave out. The error in a change was 1.2 eV, against 2.1 for predicting none. HSE06's thermodynamic levels in two silicate glasses failed against redox potentials in melts: under 80% of pairs were in order, and changes were worse than predicting none. A melt compensates each charge and these cells don't, and the errors follow the defect's charge, by about 1 eV for each unit.", "warnings": ["Where a relaxed state has an unpaired hole on the film's anions, its spin was only tried parallel to the 4f shell's.", "Some of these results are doubtful; see the notes after them."], "definitions": "A level is the Fermi level at which two relaxed charges are equal in energy, whatever barrier lies between them. A vertical level keeps the atoms of its first charge, and has no attraction between electron and hole. Each method's edges are its own highest filled and lowest empty levels of the same cell with nothing added. They can be tail states, and they and the film's own traps can lie on the miscoordinated atoms that a fast quench leaves. U is the level at which a charge gains an electron less that at which it loses one. It is given only at sites where every carrier is on or beside the defect, and the spin on the Gd changes in both steps with no bond between anions made or broken, so its mean needn't be the difference of the mean levels. A carrier counts as spread if under about half of it lies in a sphere of 15 atoms' volume. So small a cell can't hold a shallow, hydrogen-like state. A state with no unpaired electron is spin-restricted. Each method has its own state of each charge, which is the lowest that it found, except that one with a spread carrier has to be 0.7 eV lower to count, and one with a carrier trapped elsewhere 0.5 eV. Charges that weren't tried can be lower, as the film itself can trap further carriers. A bond is any contact within 0.45 Å of the covalent radii's sum that no third atom bridges at over 80°. Formation energies have the Fermi level at the method's own valence edge, and exchange atoms with hcp Gd and Si. They leave out what the glass itself gained, where undoing the defect shows a gain. If the Gd held all the change, its formal valence would be the charge plus 4. An atom's spin or share is that in its Voronoi cell.", "charges_tried": ["0", "−1"], "site": "2 of 6", "place_angstrom": [2.69, 3.24, 3.97], "bonds_of_the_Si_that_was_there_in_r2scan": "O at 1.61, O at 1.61, O at 1.62, O at 1.64 Å", "the_host_cells_atoms_by_number_of_bonds_in_r2scan": {"O": {"2": 72}, "Si": {"4": 36}}, "structure_before_relaxing_made_from_the_r2scan_host": {"lattice_angstrom": [[11.727, 0.015, -0.007], [0.015, 11.403, 0.171], [-0.007, 0.171, 11.573]], "positions_angstrom": {"O1": [3.82, 2.45, 1.67], "O2": [4.86, 1.62, 11.24], "O3": [5.85, 9.45, 1.54], "O4": [7.17, 10.68, 3.38], "O5": [0.85, 3.22, 7.81], "O6": [8.36, 8.76, 2.03], "O7": [6.43, 3.31, 5.99], "O8": [9.11, 4.17, 11.43], "O9": [11.18, 3.27, 10.03], "O10": [3.22, 9.47, 1.35], "O11": [8.32, 3.77, 4.19], "O12": [1.16, 5.36, 11.24], "O13": [7.91, 1.78, 7.53], "O14": [8.79, 6.46, 0.84], "O15": [11.63, 5.28, 2.88], "O16": [5.78, 6.83, 11.23], "O17": [3.09, 5.37, 9.44], "O18": [7.32, 2.04, 10.7], "O19": [3.64, 5.29, 0.4], "O20": [8.17, 5.28, 6.36], "O21": [9.35, 11.15, 6.89], "O22": [2.46, 0.52, 0.26], "O23": [4.16, 6.84, 4.23], "O24": [1.59, 3.27, 2.78], "O25": [9.71, 1.6, 11.51], "O26": [4.35, 0.02, 2.32], "O27": [10.11, 4.2, 7.78], "O28": [1.82, 3.36, 5.32], "O29": [9.74, 2.1, 5.67], "O30": [3.39, 2.97, 7.4], "O31": [10.5, 1.63, 8.13], "O32": [2.71, 7.66, 7.98], "O33": [7.91, 6.12, 9.99], "O34": [2.26, 5.29, 6.94], "O35": [10.15, 9.5, 11.03], "O36": [11.37, 3.28, 1.02], "O37": [10.45, 6.17, 10.46], "O38": [9.48, 6.71, 3.33], "O39": [6.07, 1.78, 3.05], "O40": [0.41, 8.67, 6.94], "O41": [2.91, 10.07, 10.35], "O42": [8.49, 11.21, 10.05], "O43": [2.39, 10.21, 7.74], "O44": [5.48, 5.63, 2.1], "O45": [10.49, 5.0, 5.21], "O46": [3.56, 0.79, 8.89], "O47": [9.61, 8.83, 5.98], "O48": [8.69, 1.38, 3.32], "O49": [3.83, 4.37, 3.79], "O50": [10.86, 8.05, 1.54], "O51": [5.88, 4.16, 11.47], "O52": [2.65, 8.63, 5.55], "O53": [0.72, 6.24, 8.84], "O54": [0.58, 7.9, 10.9], "O55": [0.8, 9.96, 0.5], "O56": [4.88, 9.89, 8.46], "O57": [7.2, 9.56, 7.13], "O58": [11.51, 7.32, 4.8], "O59": [6.25, 5.4, 4.52], "O60": [7.83, 11.16, 0.94], "O61": [7.63, 8.71, 10.56], "O62": [7.03, 0.81, 5.27], "O63": [10.34, 6.71, 7.13], "O64": [10.8, 2.86, 3.47], "O65": [5.33, 1.24, 7.14], "O66": [3.54, 1.84, 4.09], "O67": [5.32, 2.93, 9.14], "O68": [4.46, 9.29, 3.81], "O69": [5.12, 8.33, 6.26], "O70": [9.31, 9.15, 8.58], "O71": [6.15, 7.63, 8.66], "O72": [2.7, 3.19, 10.94], "Si73": [8.33, 0.85, 11.11], "Si74": [0.28, 6.41, 10.38], "Si75": [0.06, 3.68, 2.53], "Si76": [5.88, 2.74, 10.65], "Si77": [4.47, 9.85, 2.3], "Si78": [10.8, 6.07, 4.03], "Si79": [5.82, 8.86, 7.63], "Si80": [11.47, 8.79, 0.22], "Si81": [9.37, 1.3, 7.03], "Si82": [6.67, 1.8, 6.49], "Si83": [3.46, 10.57, 8.91], "Si84": [10.33, 3.1, 11.4], "Si85": [8.88, 9.63, 10.06], "Si86": [6.84, 7.34, 10.1], "Si87": [11.11, 3.1, 8.43], "Si88": [3.4, 1.83, 0.23], "Si89": [8.82, 9.66, 7.13], "Si90": [2.02, 8.8, 7.04], "Si91": [7.33, 9.98, 1.93], "Si92": [4.92, 5.55, 3.63], "Si93": [2.36, 10.31, 0.25], "Si94": [4.12, 8.26, 4.99], "Si95": [10.93, 7.91, 6.2], "Si96": [4.49, 1.52, 2.82], "Si97": [7.23, 0.81, 3.68], "Si98": [7.3, 4.45, 5.26], "Si99": [9.41, 2.56, 4.17], "Si100": [9.04, 5.75, 11.09], "Si101": [2.24, 6.15, 8.3], "Si102": [2.64, 4.81, 10.9], "Si103": [4.38, 2.0, 8.19], "Si104": [9.36, 7.51, 1.93], "Si105": [5.25, 5.38, 0.51], "Si106": [9.77, 5.28, 6.65], "Si107": [2.07, 3.68, 6.87], "Gd108": [2.69, 3.24, 3.97]}}, "gap_in_hse06_ev": 7.51, "gap_in_r2scan_ev": 6.36, "levels": [{"charges": "0/−1", "above_valence_edge_in_hse06_ev": 1.83, "below_conduction_edge_in_hse06_ev": 5.68, "above_valence_edge_in_r2scan_ev": 1.07, "notes_on_hse06": ["Here the spin changes on the atoms beside the Gd, and hardly on the Gd itself."]}], "vertical_levels": [{"from_charge": "0", "to_charge": "−1", "above_valence_edge_in_hse06_ev": 4.22, "below_conduction_edge_in_hse06_ev": 3.29}, {"from_charge": "−1", "to_charge": "0", "above_valence_edge_in_hse06_ev": 0.74, "below_conduction_edge_in_hse06_ev": 6.77}], "states_in_hse06": [{"charge": "0", "unpaired_electrons": 8, "carriers": "on or beside the defect", "lowest_of_the_charges_tried_at_fermi_levels": "below 1.83 eV", "formation_energy_in_r2scan_ev": 2.25, "bonds_of_the_added_Gd": "O at 2.11, O at 2.14, O at 2.18, O at 2.46, O at 2.49, O at 3.03 Å", "atoms_with_most_spin": [{"atom": "Gd108", "spin": 6.97}, {"atom": "O66", "spin": 0.81, "from_the_added_atom_angstrom": 2.5, "bonds": "Si at 1.66, Gd at 2.46 Å"}, {"atom": "O49", "spin": 0.16, "from_the_added_atom_angstrom": 2.2, "bonds": "Si at 1.59, Gd at 2.18 Å"}], "other_minima": [{"uncorrected_energy_over_this_in_hse06_ev": 0.21, "unpaired_electrons": 8}, {"uncorrected_energy_over_this_in_hse06_ev": 0.36, "unpaired_electrons": 8}], "unpaired_electrons_tried_in_either_method": [8], "starts": {"HSE06": 4, "r²SCAN": 8}, "largest_force_ev_per_angstrom": 0.018, "relaxed_positions_of_atoms_that_moved_over_0.15_angstrom": {"O1": [3.59, 2.22, 2.02], "O2": [4.72, 1.72, 11.53], "O3": [5.81, 9.65, 1.63], "O4": [7.34, 10.59, 3.5], "O5": [1.1, 3.09, 8.15], "O6": [8.24, 8.59, 2.03], "O7": [6.43, 3.46, 6.03], "O8": [8.78, 4.16, 10.93], "O10": [3.21, 9.64, 1.36], "O11": [8.42, 3.64, 4.35], "O12": [1.17, 5.51, 11.39], "O13": [8.14, 2.01, 7.35], "O15": [11.82, 5.32, 2.95], "O17": [3.15, 5.46, 9.65], "O18": [7.14, 1.96, 10.92], "O19": [3.67, 5.38, 0.64], "O20": [8.35, 5.2, 6.51], "O22": [2.32, 0.57, 0.27], "O23": [4.24, 6.46, 4.4], "O24": [1.33, 3.26, 2.04], "O25": [9.58, 1.68, 11.55], "O26": [4.24, -0.09, 2.92], "O27": [10.43, 4.15, 7.73], "O28": [1.64, 3.26, 5.52], "O29": [10.07, 1.95, 5.57], "O30": [3.55, 2.89, 7.35], "O31": [10.65, 1.57, 8.09], "O33": [7.92, 6.31, 9.83], "O34": [2.39, 5.17, 7.1], "O36": [10.68, 3.81, 0.96], "O38": [9.52, 6.58, 3.22], "O39": [6.23, 1.57, 2.78], "O44": [5.73, 5.94, 2.08], "O49": [4.73, 4.07, 3.54], "O51": [5.83, 4.22, 11.62], "O52": [2.65, 8.39, 5.56], "O54": [0.45, 7.96, 10.78], "O59": [6.71, 5.62, 4.51], "O60": [7.94, 11.06, 1.03], "O61": [7.51, 8.81, 10.55], "O62": [7.02, 0.97, 5.2], "O65": [5.6, 1.3, 7.33], "O66": [4.14, 2.02, 4.48], "O67": [5.23, 2.93, 9.34], "O68": [4.38, 8.85, 3.66], "O72": [2.68, 3.32, 11.19], "Si75": [-0.13, 3.8, 2.26], "Si76": [5.76, 2.77, 10.86], "Si81": [9.54, 1.31, 6.95], "Si82": [6.78, 1.94, 6.47], "Si84": [10.05, 3.2, 11.28], "Si87": [11.28, 3.01, 8.5], "Si88": [3.22, 1.89, 0.45], "Si92": [5.37, 5.52, 3.62], "Si94": [4.11, 7.99, 4.98], "Si96": [4.64, 1.45, 3.0], "Si98": [7.48, 4.49, 5.36], "Si99": [9.55, 2.49, 4.16], "Si100": [8.96, 5.76, 10.91], "Si102": [2.65, 4.94, 11.11], "Si106": [9.96, 5.25, 6.69], "Si107": [2.13, 3.56, 6.99], "Gd108": [2.58, 3.75, 3.7]}}, {"charge": "−1", "unpaired_electrons": 7, "carriers": "on or beside the defect", "lowest_of_the_charges_tried_at_fermi_levels": "above 1.83 eV", "formation_energy_in_r2scan_ev": 3.32, "correction_included_in_hse06_ev": 0.2, "bonds_of_the_added_Gd": "O at 2.11, O at 2.16, O at 2.19, O at 2.20, O at 2.48 Å", "atoms_with_most_spin": [{"atom": "Gd108", "spin": 6.98}], "unpaired_electrons_tried_in_either_method": [7], "starts": {"HSE06": 1, "r²SCAN": 13}, "largest_force_ev_per_angstrom": 0.016, "relaxed_positions_of_atoms_that_moved_over_0.15_angstrom": {"O1": [3.85, 2.32, 1.88], "O2": [4.66, 1.72, 11.24], "O3": [5.86, 9.14, 1.73], "O4": [7.28, 10.57, 3.43], "O5": [1.04, 3.14, 8.3], "O8": [8.75, 4.17, 11.1], "O9": [11.0, 3.15, 10.15], "O11": [8.42, 3.62, 4.22], "O12": [1.12, 5.49, 11.37], "O13": [8.03, 1.88, 7.43], "O17": [3.07, 5.38, 9.6], "O18": [7.09, 1.95, 10.73], "O19": [3.64, 5.38, 0.54], "O20": [8.29, 5.11, 6.44], "O22": [2.36, 0.55, 0.39], "O23": [4.53, 7.03, 4.14], "O24": [1.41, 3.2, 2.17], "O25": [9.44, 1.64, 11.65], "O26": [4.69, -0.04, 1.96], "O27": [10.35, 4.14, 7.78], "O28": [1.34, 3.16, 5.64], "O29": [9.96, 2.03, 5.66], "O30": [3.43, 2.89, 7.22], "O33": [7.9, 6.28, 9.86], "O34": [2.25, 5.16, 7.07], "O36": [10.74, 3.66, 1.05], "O39": [6.34, 1.66, 2.87], "O44": [5.7, 5.74, 2.03], "O48": [8.9, 1.23, 3.36], "O49": [4.21, 4.49, 3.87], "O52": [2.65, 8.44, 5.57], "O54": [0.44, 7.96, 10.78], "O59": [6.61, 5.53, 4.45], "O60": [7.64, 11.03, 0.93], "O65": [5.48, 1.25, 7.19], "O66": [4.01, 1.32, 4.21], "O68": [4.21, 9.5, 3.82], "O69": [5.13, 8.57, 6.23], "O72": [2.6, 3.28, 11.19], "Si73": [8.12, 0.81, 11.18], "Si75": [-0.05, 3.74, 2.35], "Si76": [5.72, 2.77, 10.65], "Si84": [9.98, 3.15, 11.39], "Si87": [11.2, 3.02, 8.57], "Si88": [3.28, 1.88, 0.42], "Si91": [7.3, 9.84, 1.98], "Si92": [5.22, 5.65, 3.61], "Si96": [4.75, 1.3, 2.83], "Si97": [7.4, 0.73, 3.66], "Si99": [9.56, 2.47, 4.17], "Si100": [8.94, 5.76, 10.97], "Si102": [2.59, 4.89, 11.09], "Si107": [1.96, 3.55, 7.02], "Gd108": [2.67, 3.04, 3.94]}}], "notes_on_the_results": {"warnings": ["HSE06 often shares a hole between two O in silica, as at five of our six sites of Al there, where spin resonance finds it on one."]}}